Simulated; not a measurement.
{"formula": "ZrMo2O8", "space_group": "C2/m", "property": "point defect", "of": {"defect": "interstitial O"}, "method": {"name": "r²SCAN+rVV10 supercell at one k-point, searched from several starting structures in PBEsol, relaxed in VASP, given its energies by single points in our DFT code, corrected for its size, and set against HSE06's band edges, with VASP's changes of energy in a larger supercell of 132 atoms", "program": "VASP 6.6.1 for the supercells' structures, with our DFT code for their energies, our DFT code for the band edges and the permittivity, and pydefect 0.10.1 for the correction", "known_error": "This sort of defect wasn't checked systematically, but donors' levels deeper than 0.1 eV were 0.4 eV from measured ones on average, and anion vacancies' 0.6 eV; formation energies were 0.5 eV off for Schottky and Frenkel pairs, nearly all in halides, and a like calculation of neutral oxygen vacancies was 0.8 eV off; those tests had no larger supercell. All those tests but the oxygen vacancies' had VASP's energies for the supercells, and not our DFT code's. The cells weren't relaxed again in our DFT code, which would usually change the energies only slightly. A capture's relaxation and emission peak are more sensitive to that."}, "notes": ["Charges from +4 to −2 were calculated, in a supercell of 66 atoms whose images lie 9.7 Å apart. There, at one mean-value k-point, away from Γ, VASP relaxed 58 defect structures with PBEsol, and then, with r²SCAN+rVV10, the best at each charge that the defect held. A relaxation stops, often at its first step in the second functional, once it is predicted to gain under 4 meV more in the first or 8 meV in the second, and that gain is counted. One that runs out of steps may have up to 50 meV left. The size correction (after Kumagai and Oba) uses a static permittivity of 10 to 24 by axis.", "The remaining notes are on the crystal's structure and ground state.", "In a wide-gap oxide of Ti, V, Nb, Ta, Mo or W, the gap in r²SCAN+rVV10 is typically 0 to 15% below the measured edge of absorption, by our tests."], "caution": "Some of these results are doubtful; see the notes after them.", "structure": {"cell": {"a": 9.713, "b": 6.024, "c": 5.383, "beta": 94.35}, "sites": [["Zr", "2a", 0, 0, 0], ["Mo", "4i", 0.3452, 0, 0.3172], ["O", "4i", 0.1612, 0, 0.284], ["O", "4i", 0.3882, 0, 0.6325], ["O", "8j", 0.107, 0.2446, 0.8243]], "relaxed_in": "r²SCAN+rVV10", "starting_structure": "a calculated one from the Materials Project"}, "values": {"host_band_gap_eV": 4.29, "stable_charges": [4, 3, 2, 1, 0, -2], "transition_levels": [{"charges": "+4/+3", "above_valence_band_eV": 0.47, "below_conduction_band_eV": 3.82}, {"charges": "+3/+2", "above_valence_band_eV": 0.87, "below_conduction_band_eV": 3.42}, {"charges": "+2/+1", "above_valence_band_eV": 0.94, "below_conduction_band_eV": 3.35}, {"charges": "+1/0", "above_valence_band_eV": 1.5, "below_conduction_band_eV": 2.79}, {"charges": "0/-2", "above_valence_band_eV": 2.62, "below_conduction_band_eV": 1.66}], "formation_energy_with_fermi_level_at_valence_band_top_eV": {"+4": -1.48, "+3": -1.0, "+2": -0.14, "+1": 0.8, "0": 2.3, "-1": 5.67, "-2": 7.55}, "formation_energy_with_fermi_level_in_mid_gap_eV": 2.3, "growth_for_these_energies": {"favours_the_defect": "most", "chemical_potentials_from_elements_at_0_K_eV": {"O": -1.1}, "in_equilibrium_with": ["the phases into which the crystal would decompose, in its place", "O₂ gas at 1000 K and 1 bar"]}, "opposite_growth": {"chemical_potentials_from_elements_at_0_K_eV": {"O": -1.66}, "in_equilibrium_with": ["the phases into which the crystal would decompose, in its place", "solid ZrO₂ from the Materials Project", "solid Mo₈O₂₃ from the Materials Project"], "adds_to_formation_energy_eV": 0.56}, "unpaired_electrons": {"+4": 0, "+3": 1, "+2": 0, "+1": 1, "0": 0, "-2": 0}, "capture_of_a_carrier": {"charge_before": 1, "captures": "electron", "zero_phonon_line_eV": 2.79, "relaxation_energy_eV": 1.5, "mean_phonon_energy_meV": 65, "huang_rhys_factor": 22.9, "classical_barrier_to_nonradiative_capture_eV": 0.28, "emission_peak_if_radiative_eV": 1.29, "emission_width_at_300_K_eV": 0.8}}, "ground_state": {"method": "r²SCAN+rVV10", "program": "our DFT code", "energy_above_hull_meV_per_atom": 26, "magnetic_order": "none"}, "notes_on_the_results": {"notes": ["Aligned by the mean electrostatic potential, HSE06's valence-band top lies 0.64 eV below r²SCAN+rVV10's, and its conduction-band bottom 0.34 eV above r²SCAN+rVV10's, whose gap is 3.30 eV with the supercell's settings. Unless it is said below, a deep level stays put while those edges move, so its depth changes by that edge's shift.", "The formation energies and levels are from single points in our DFT code with r²SCAN+rVV10, at the same k-point, on the structures that VASP relaxed: the perfect cell's and the defect's at charges of +4, +3, +2, +1, 0, −1 and −2. The elements' energies are our DFT code's too, as the chemical potentials are. The structures, the spins, the orbitals that decide which states count, the changes in the larger supercell and the relaxation that follows a capture are VASP's. So are r²SCAN's own gap and band edges above, and the energy by which the perfect crystal traps a carrier, which therefore compares only roughly with the energies here.", "With r²SCAN+rVV10, VASP also relaxed the states that are stable or nearly so in a larger supercell, of 132 atoms whose images lie 12.3 Å apart, and corrected them likewise. That changed their energies by +0.47 eV at +4, +0.44 eV at +3, −0.02 eV at +2, +0.01 eV at +1, −0.02 eV at 0, +0.02 eV at −1 and −0.16 eV at −2. The results include those changes, while the structures, the relaxation that follows a capture and any other state's energy are the first cell's. Counting from the valence-band top, the first cell alone gave (+4/+3) at 0.50 eV; (+3/+1) at 1.12 eV; (+1/0) at 1.53 eV; (0/−2) at 2.69 eV.", "The level (0/−2) takes more than one electron at once (negative U), and there the charge −1 lies 0.75 eV higher.", "At a charge of −2, it has 2 Mo at 2.04 to 2.14 Å, 1 Zr at 2.12 Å and 4 O at 2.36 to 2.48 Å, and 3 O atoms have moved 0.6 to 0.7 Å off their sites. At a charge of 0, it has 1 O at 1.54 Å, and one O atom has moved 0.8 Å away from it. At a charge of +1, with one unpaired electron and 91% of the atoms' spin on two O, it has 1 O at 1.38 Å, and one O atom has moved 0.7 Å away from it. At a charge of +2, it has 2 O at 1.41 to 1.50 Å. At a charge of +3, with one unpaired electron and 89% of the atoms' spin on three O, it has 2 O at 1.35 Å, and one O atom has moved 1.7 Å towards it.", "These energies put the crystal 20 meV per atom above its competing phases of other formulas, which is within the functional's error, so it is taken as level with them, which narrows the chemical potentials' range or fixes them. From its element at 0 K, whatever else that would form, it costs 1.10 eV less.", "At a charge of +1 the defect can capture an electron from the conduction-band bottom, which frees 2.79 eV. The atoms then move, by 4.2 amu^½ Å in mass-weighted distance, and give 1.50 eV to phonons, so the emission peaks at 1.29 eV. Of that relaxation, 0.33 eV is the correction for the cell's size, mostly for the ions' polarisation beyond it. The motion and its forces are only those within the cell. By the forces that set off that motion, the phonons' mean energy is 65 meV, and so the Huang–Rhys factor is 23. That makes the band 0.74 eV wide at half its height in the cold, and 0.80 eV at 300 K. The two states' parabolas cross 0.28 eV up, which is the classical barrier to capture without light. Any error in HSE06's gap passes into these energies. Stiff modes rule the phonons' mean energy, so the Huang–Rhys factor is a lower bound. The electron is taken from its band's edge, though by this method it first traps itself in this crystal, by 0.34 eV, which would lower the zero-phonon line by as much. In our tests in GaN, this method's emission peaks were 0.15 to 0.9 eV too low.", "O₂ is taken as no richer than at 1000 K and 1 bar, and all else is at 0 K. With the Fermi level less than 0.37 eV above the valence-band top, or less than 0.52 eV below the conduction-band bottom, its energy is below zero, so it would form until it had pushed the Fermi level back.", "The size correction reaches 1.5 eV in the first supercell, so the energy at a charge of +4 is less sure. The level (+4/+3) lies inside r²SCAN's own valence band, and would leave the gap if it moved with that edge to HSE06's. By this method, the last hole at a charge of +4 and +3 is bound hardly more deeply, if at all, than one that traps itself in the perfect crystal, which gains 0.69 eV with its self-interaction avoided. So it may belong or pass to the host, and those charges may not be stable. The charge +2 is stable by only 0.03 eV, which is within this method's error, so it may not be stable at all. Its structure at a charge of +4 isn't described here, and may differ by bonds that are broken or made. Each charge's spin was chosen in PBEsol, at a k-point that splits degenerate levels, so a higher one may be the true one. Only its likeliest places were calculated, so a lower one may have been missed. Only the nearest neighbours are listed, so longer bonds may be left out. In such a compound of Mo, HSE06's gap may be too wide as well as too narrow, and the levels' depths err with it. The edges' error also passes into the formation energies of charged states, and of those with a shallow or localised carrier.", "The remaining notes are on the crystal's structure and ground state.", "The crystal's relaxation moved far from the starting structure.", "The crystal lies 26 meV per atom above another structure of this formula, a measured one (COD 1540280) in space group C2/c."]}, "run_times": {"this_property": ["Our DFT code, r²SCAN single point, 2 runs (11 atoms): 8 s (72 k-points) and 14 s (240 k-points) on 4 vCPUs (AMD EPYC).", "Our DFT code, r²SCAN single point with band energies (11 atoms, 72 k-points, bands at 123 k-points): 7 s on 16 vCPUs (AMD EPYC).", "Our DFT code, r²SCAN single point with band energies, 2 runs (11 atoms): 8 s (135 k-points, bands at 4 k-points) and 9 s (72 k-points, bands at 19 k-points) on 4 vCPUs (AMD EPYC).", "Our DFT code, HSE06 single point with band energies (11 atoms, 36 k-points, bands at 5 k-points): 49 s on 16 vCPUs (AMD EPYC).", "Our DFT code, r²SCAN DFPT Γ-point phonons, permittivity and Born charges with their ground state (11 atoms, 72 k-points, further k-points of its own for the field's response): 19 s on 16 vCPUs (AMD EPYC).", "pydefect, finite-size charge corrections, 60 runs: 2 to 3 s each on 4 vCPUs, summing to 2.3 min.", "Our DFT code, r²SCAN+rVV10 single point, 8 runs (1 k-point): from 17 s (67 atoms) to 57 s (67 atoms, spin-polarised, charged cell) on 4 vCPUs (Intel Xeon), summing to 3.8 min.", "Our DFT code, r²SCAN+rVV10 single point with band energies (11 atoms, 135 k-points, bands at 4 k-points): 9 s on 4 vCPUs (Intel Xeon).", "Its runs, timed or not, include those on the perfect crystal, and any on an element, but not those behind its hull of competing phases."]}}